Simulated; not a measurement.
{"title": "The residual resistivity of amorphous Co35Ta65", "composition, at.%": {"Co": 35.0, "Ta": 65.0}, "series": ["The residual resistivity of amorphous Co–Ta"], "method": "The Kubo–Greenwood formula, summed by our own script on the levels and velocities of plane-wave PAW DFT in VASP 6.6.1, in PBEsol, r²SCAN and LDA, all on structures that PBEsol relaxed at 400 eV on 2×2×2 k-points. Each method has one self-consistent run on each cell, on 8 other inequivalent k-points, at 400 eV, with a Gaussian smearing of 0.1 eV and the PBE PAW datasets Co and Ta. The moments are collinear and began parallel, but were free to turn over, and no other magnetic order was tried. Each spin's resistivity is fitted alone, and the two are combined in parallel, as if no spin flipped. PBEsol comes first, since r²SCAN tends to overestimate metals' moments. Since weak moments are easily lost, each run's charge first settled without spin, and moments of 0.8 μB on each Co then had 20 steps of plain mixing, before Pulay's. The atoms' relaxation lacked that care, and may have had smaller moments or none. A periodic cell conducts perfectly by itself, so each one's conductivity, as a mean over directions, was summed with an added scattering rate η of 0.1 to 0.5 eV (a Lorentzian's half width), and fitted to 1/(ρ + aη) + cη. The result is the cells' mean ρ, and the extrapolation is our own. The atoms are at rest, so it leaves out phonons, as well as grain boundaries, surfaces, spin–orbit coupling and localisation beyond the cell.", "structures found by": "Three glasses of 140 atoms in a cube were quenched on the learned potential PET-MAD-XS, which has no spin, with every mass set to 40 u. Each random packing was held at 4200 K for 4 ps, cooled to 1260 K at a fixed volume, in 20 ps, and then further at zero pressure. The learned potential PET-MAD relaxed its atoms, and PBEsol then relaxed those and its volume. That is a far faster quench than any real one, and a deposited film may be less dense, differently ordered, partly crystalline or of several phases.", "our tests": "We haven't tested the size of the glass's cell, or the speed of its quench.", "lab check": "This method missed its lab check on glasses. r²SCAN (or PBEsol, for one with moments) was off by a factor of 1.5 on average, where our limit for passing is 1.35, against the measured resistivities of 14 amorphous alloys of transition metals with Si, Al or N. It was too low for 12 of them, and sevenfold too low for the richest in Si. It also put two of Ti with Si in the wrong order, among three pairs that differ only in composition. All were of two elements, only one had N, and none had Cu, Ru, Rh, Ir, B, C, O or two transition metals.", "doubts": ["Its moments began parallel, and its electrons' spins never flip. Unaligned moments or spin–orbit coupling could raise the value. r²SCAN tends to overestimate metals' moments."], "results": {"PBEsol": {"the residual resistivity, in µΩ·cm": 134, "the same from each cell alone, µΩ·cm": [132, 136, 135], "the same from η of 0.2 to 0.6 eV, µΩ·cm": 134, "the same for each spin alone, along the starting moments and against them, as a mean over the cells with spin, µΩ·cm": [270, 270], "states at the Fermi level, per eV and atom": 0.96, "mean and largest size of an atom's moment, μB": [0.0, 0.03], "each cell's net moment and the sum of its atoms' moments' sizes, μB": [[0.0, 0.0], [0.1, 0.1], [0.0, 0.0]]}, "r²SCAN": {"the residual resistivity, in µΩ·cm": 149, "the same from each cell alone, µΩ·cm": [150, 149, 149], "the same from η of 0.2 to 0.6 eV, µΩ·cm": 148, "the same for each spin alone, along the starting moments and against them, as a mean over the cells with spin, µΩ·cm": [290, 310], "states at the Fermi level, per eV and atom": 0.85, "mean and largest size of an atom's moment, μB": [0.12, 1.15], "each cell's net moment and the sum of its atoms' moments' sizes, μB": [[10.9, 17.6], [10.5, 17.1], [9.7, 16.0]]}, "LDA": {"the residual resistivity, in µΩ·cm": 130, "the same from each cell alone, µΩ·cm": [127, 132, 131], "the same from η of 0.2 to 0.6 eV, µΩ·cm": 130, "the same for each spin alone, along the starting moments and against them, as a mean over the cells with spin, µΩ·cm": [260, 260], "states at the Fermi level, per eV and atom": 0.97, "mean and largest size of an atom's moment, μB": [0.0, 0.0], "each cell's net moment and the sum of its atoms' moments' sizes, μB": [[0.0, 0.0], [0.0, 0.0], [0.0, 0.0]]}}, "the methods' range, as % of their mean": 14, "each element's rough share of the states at the Fermi level within the atoms' spheres, in PBEsol, %": {"Co": 40, "Ta": 60}, "the relaxed cells, in PBEsol": {"density, g/cm³": 15.2, "shortest and typical distance from an atom of the first element to the nearest of the second, Å": {"Co–Co": [2.26, 2.44], "Co–Ta": [2.26, 2.41], "Ta–Ta": [2.54, 2.77]}}, "the first cell": {"vectors, Å": [[12.839, 0.0, 0.0], [0.0, 12.839, 0.0], [0.0, 0.0, 12.839]], "atoms, Å": [["Co", 6.59, 7.4, 9.61], ["Co", 8.29, 1.52, 4.79], ["Co", 6.33, 7.88, 7.22], ["Co", 0.96, 10.96, 11.17], ["Co", 9.1, 3.81, 9.17], ["Co", 11.7, 6.0, 5.2], ["Co", 7.43, 2.23, 8.56], ["Co", 2.81, 2.01, 8.4], ["Co", 4.36, 0.29, 1.98], ["Co", 7.9, 6.22, 6.37], ["Co", 3.34, 10.3, 10.47], ["Co", 7.67, 1.21, 10.72], ["Co", 6.98, 5.14, 11.89], ["Co", 4.11, 0.09, 7.2], ["Co", 4.75, 6.22, 8.18], ["Co", 12.06, 9.81, 9.68], ["Co", 11.34, 1.91, 11.7], ["Co", 4.92, 11.0, 0.27], ["Co", 0.55, 2.57, 6.95], ["Co", 4.04, 3.48, 4.92], ["Co", 9.83, 9.65, 4.39], ["Co", 0.53, 10.76, 3.29], ["Co", 0.63, 4.44, 1.2], ["Co", 1.48, 4.04, 9.16], ["Co", 3.02, 1.4, 3.65], ["Co", 8.12, 8.62, 10.94], ["Co", 2.9, 4.91, 1.78], ["Co", 0.5, 4.24, 5.12], ["Co", 10.5, 0.57, 5.09], ["Co", 2.77, 7.75, 10.9], ["Co", 7.14, 9.72, 8.9], ["Co", 9.65, 12.53, 11.18], ["Co", 6.99, 10.14, 4.01], ["Co", 7.15, 9.71, 0.13], ["Co", 1.24, 0.2, 7.54], ["Co", 2.59, 5.27, 10.86], ["Co", 11.36, 10.67, 11.99], ["Co", 1.74, 8.63, 7.0], ["Co", 11.17, 4.03, 12.81], ["Co", 6.79, 12.47, 4.33], ["Co", 10.13, 7.62, 6.07], ["Co", 4.54, 9.58, 4.25], ["Co", 11.87, 12.67, 2.9], ["Co", 9.59, 2.78, 1.1], ["Co", 4.4, 7.44, 0.05], ["Co", 7.65, 6.69, 2.39], ["Co", 11.16, 3.0, 8.0], ["Co", 4.61, 12.28, 11.02], ["Co", 8.82, 3.68, 3.3], ["Ta", 6.2, 3.23, 10.68], ["Ta", 12.15, 8.6, 4.97], ["Ta", 0.71, 8.59, 2.01], ["Ta", 6.57, 4.46, 3.73], ["Ta", 11.88, 6.23, 0.1], ["Ta", 8.7, 11.7, 5.78], ["Ta", 3.99, 4.13, 9.28], ["Ta", 5.58, 5.36, 6.16], ["Ta", 1.96, 6.49, 0.19], ["Ta", 1.47, 0.28, 2.24], ["Ta", 5.26, 11.26, 8.92], ["Ta", 0.55, 11.05, 0.74], ["Ta", 4.66, 3.02, 2.3], ["Ta", 11.3, 4.43, 10.2], ["Ta", 7.82, 3.59, 6.1], ["Ta", 4.39, 12.03, 4.46], ["Ta", 9.15, 11.94, 2.97], ["Ta", 2.06, 9.47, 4.63], ["Ta", 0.06, 8.67, 12.11], ["Ta", 2.62, 4.38, 6.72], ["Ta", 10.2, 1.72, 3.07], ["Ta", 7.09, 5.12, 8.66], ["Ta", 11.98, 12.17, 9.88], ["Ta", 5.25, 2.83, 7.35], ["Ta", 6.1, 7.41, 4.2], ["Ta", 0.75, 3.72, 11.76], ["Ta", 6.99, 11.79, 11.33], ["Ta", 5.47, 9.05, 1.81], ["Ta", 9.19, 5.83, 4.42], ["Ta", 8.08, 8.79, 5.81], ["Ta", 2.81, 9.32, 12.82], ["Ta", 11.73, 0.43, 7.23], ["Ta", 12.78, 1.65, 4.58], ["Ta", 11.06, 12.79, 0.6], ["Ta", 2.3, 12.43, 9.58], ["Ta", 10.85, 3.43, 5.54], ["Ta", 8.19, 12.14, 8.62], ["Ta", 8.37, 9.03, 2.45], ["Ta", 11.36, 4.43, 2.87], ["Ta", 3.23, 7.75, 2.67], ["Ta", 2.32, 6.58, 8.38], ["Ta", 5.21, 1.05, 9.45], ["Ta", 10.93, 7.78, 10.23], ["Ta", 12.74, 4.9, 7.54], ["Ta", 1.69, 3.38, 3.29], ["Ta", 1.31, 6.65, 5.61], ["Ta", 12.14, 7.65, 7.72], ["Ta", 4.41, 8.66, 8.68], ["Ta", 5.52, 1.77, 4.72], ["Ta", 9.08, 10.94, 0.31], ["Ta", 9.0, 3.3, 11.62], ["Ta", 3.12, 10.75, 2.3], ["Ta", 0.27, 1.95, 9.41], ["Ta", 1.52, 12.19, 5.03], ["Ta", 0.65, 0.75, 11.99], ["Ta", 3.67, 5.54, 4.06], ["Ta", 12.41, 2.27, 1.35], ["Ta", 6.55, 0.44, 6.84], ["Ta", 4.22, 4.2, 12.49], ["Ta", 10.35, 9.94, 7.35], ["Ta", 7.07, 7.32, 12.77], ["Ta", 5.46, 1.29, 12.76], ["Ta", 8.36, 0.81, 0.32], ["Ta", 9.57, 10.29, 10.17], ["Ta", 1.5, 9.16, 9.42], ["Ta", 4.92, 6.33, 10.78], ["Ta", 5.44, 9.25, 11.25], ["Ta", 0.72, 6.13, 3.0], ["Ta", 0.48, 6.39, 10.38], ["Ta", 3.96, 7.74, 6.03], ["Ta", 8.75, 7.78, 8.41], ["Ta", 9.28, 5.51, 1.1], ["Ta", 2.95, 12.33, 12.66], ["Ta", 3.04, 2.04, 10.96], ["Ta", 7.04, 3.67, 0.9], ["Ta", 6.55, 11.74, 1.81], ["Ta", 5.86, 10.33, 6.38], ["Ta", 2.53, 2.29, 0.78], ["Ta", 8.92, 6.11, 10.81], ["Ta", 9.97, 5.41, 7.44], ["Ta", 11.13, 10.07, 2.14], ["Ta", 2.69, 1.66, 5.97], ["Ta", 3.1, 10.76, 7.01], ["Ta", 9.87, 8.27, 12.81], ["Ta", 0.23, 10.65, 7.33], ["Ta", 10.82, 7.32, 2.77], ["Ta", 9.19, 1.58, 7.1], ["Ta", 11.54, 11.29, 4.95], ["Ta", 10.12, 1.51, 9.66], ["Ta", 5.28, 5.95, 1.69], ["Ta", 7.13, 1.55, 2.57]]}, "run_times": ["melting and quenching, on the learned potential PET-MAD-XS, 3 runs (140 atoms): 963 to 991 s each on 4 vCPUs (AMD EPYC).", "relaxations with the learned potential PET-MAD, and not DFT, 3 runs (140 atoms): 23 to 40 s each on 4 vCPUs (Intel Xeon).", "PBEsol test for moments, in VASP, 3 runs (140 atoms): 1,070 to 1,362 s each on 32 vCPUs (AMD EPYC, Intel Xeon).", "PBEsol relaxation, in VASP, 9 runs (140 atoms): 502 to 3,823 s each on 32 vCPUs (AMD EPYC, Intel Xeon).", "r²SCAN single point with optical matrix elements, in VASP, 3 runs (140 atoms): 4,449 to 7,643 s each on 32 vCPUs (AMD EPYC, Intel Xeon).", "PBEsol single point with optical matrix elements, in VASP, 3 runs (140 atoms): 2,362 to 5,802 s each on 32 vCPUs (AMD EPYC).", "LDA single point with optical matrix elements, in VASP, 3 runs (140 atoms): 2,439 to 4,530 s each on 32 vCPUs (AMD EPYC)."]}